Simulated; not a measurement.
{"formula": "TbCo4B", "space_group": "P6/mmm", "property": "surface energy and work function", "of": {"face": "(1 0 -1 0)", "terminations": ["CoB, with 4 Co at 0.74 Å beneath it as cut", "Tb2Co2, with CoB at 1.45 Å beneath it as cut"]}, "method": {"name": "r²SCAN on a slab", "program": "our DFT code", "known_error": "In our r²SCAN tests on four faces of Fe and Ni, work functions were 0.25 to 1.0 eV too low, and Fe's mean surface energy matched measurement; other magnets' are untested."}, "notes": ["The slab was started in the crystal's magnetic order, and no other was tried at the face.", "The surface stress is rough: in our test on one face of a metal, it went from 0.8 to 1.9 N/m with the mesh and the thickness.", "The moments are sizes, for each element's outermost atoms, however deep those lie. Each is within a sphere whose radius is about 0.4 of its atom's shortest bond, so a change in that bond at the face changes the value by that alone.", "The cut breaks 32.6 Tb–Co (2.83 to 3.18 Å), 20.8 Co–Co (2.42 to 2.89 Å), 8.9 Tb–B (2.85 to 2.92 Å) and 5.9 Co–B (2.04 Å) bonds per nm², for the two new faces together.", "The slab's two sides differ, so its energy and stress are their means, and any pair of numbers is in the order of the terminations.", "The slab is bare and stoichiometric. A learned potential (PET-OMat) chose its cut and starting positions, from which r²SCAN relaxed it, with its middle held. A reconstruction may have been missed, and no other thickness was tried.", "The remaining notes are on the crystal's structure and ground state.", "Tb is calculated as trivalent, with its 4f electrons held in the core, so their moment and levels are left out. Its PAW file is pslibrary's, regenerated with an added f projector that was set by agreement with VASP.", "r²SCAN puts the magnetic metals Cr, Fe and Co too low in energy beside many of their compounds, so one that has been made can seem unstable, most of all where that element is among its competing phases.", "r²SCAN can give a metal moments that are too large, or that the real one lacks, and can choose the wrong order."], "caution": "The crystal's structure or ground state is in some doubt; see the notes after the results.", "values": {"mean_surface_energy_J_per_m2": 2.14, "work_function_eV": [5.09, 3.62], "mean_tensile_surface_stress_averaged_over_directions_N_per_m": 1.8, "outer_atoms_move_out_from_slab_middle_A": [{"Co": -0.25, "B": -0.01}, {"Tb": {"least": -0.15, "greatest": 0.02}, "Co": -0.05}], "moment_within_spheres_of_topmost_atoms_μB": [{"Co": 2.1}, {"Co": 1.53}], "their_moment_within_spheres_in_the_crystal_μB": [{"Co": 1.91}, {"Co": 1.04}]}, "structure": {"cell": {"a": 5.019, "c": 6.76}, "sites": [["Tb", "1a", 0, 0, 0], ["Tb", "1b", 0, 0, 0.5], ["Co", "2c", "1/3", "2/3", 0], ["Co", "6i", 0.5, 0, 0.2861], ["B", "2d", "1/3", "2/3", 0.5]], "relaxed_in": "r²SCAN", "starting_structure": "a calculated one from the Materials Project", "slab": {"atoms": 36, "thickness_A": 13.1, "surface_cell": {"a": 4.99, "b": 6.76, "gamma": 90.0}}}, "ground_state": {"method": "r²SCAN", "program": "our DFT code", "energy_above_hull_meV_per_atom": 53, "magnetic_order_without_4f_moments": "ferromagnetic", "kind_of_order_is_decided_in_this_method": false}, "notes_on_the_results": {"notes": ["The remaining notes are on the crystal's structure and ground state.", "The magnetic order is undecided, since no other order was obtained on this structure.", "A distortion to a lower symmetry strains the crystal by up to 1.3% and shifts atoms by up to 0.03 Å, which is averaged out in the structure that is given."]}, "run_times": {"this_property": ["The learned potential PET-OMat, first guess at the structure, which DFT may not use (12 atoms): 8 s on 4 vCPUs (Intel Xeon).", "The learned potential PET-OMat, screening and relaxations of candidate slabs, 4 runs (at most 96 atoms): from 61 s (1 face) to 2.5 min (12 faces) on 16 vCPUs, summing to 6.2 min.", "Our DFT code, r²SCAN relaxation in a fixed cell, 4 runs (spin-polarised, cell with vacuum): from 2.0 min (24 atoms, 64 k-points, 5 steps) to 9.6 min (72 atoms, 24 k-points, 6 steps) on 16 vCPUs (Intel Xeon), summing to 25 min.", "Our DFT code, r²SCAN single point, 8 runs (spin-polarised): from 43 s (12 atoms, 1,210 k-points) to 23 min (72 atoms, 44 k-points, cell with vacuum) on 16 vCPUs (Intel Xeon), summing to 58 min.", "Together these used 24 vCPU-hours.", "These runs were for 4 cuts of its faces together."]}}